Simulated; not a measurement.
{"defect": "a dangling bond on Si, backed by two O and one Si", "passivant": "As in place of the Si", "place": "0.9 Å into the amorphous SiO₂ from interface 1, Si(001) under SiO₂", "stack": "SiO₂ on Si(001) (model 2)", "series": ["one dangling bond's passivants (at H134, a dangling bond on Si, backed by two O and one Si) in a stack of SiO₂ on Si(001) (model 2), by the passivant"], "model": "The clean cell has 257 atoms and is 12.2 × 12.2 Å in the plane. It repeats 18 Å of Si and 12 Å of amorphous SiO₂, with no vacuum. In the plane the Si has r²SCAN's lattice constant (a = 5.444 Å). The film is one small, fully bonded network of about 2.2 g/cm³, which stands in for the glass. The channel's atoms with one, two and three bonds to O number 5, 4 and 3 at interface 1, and 3, 4 and 5 at interface 2. The cell is one of 48 networks that were annealed by switching bonds under a model of springs, with six H atoms on chosen sorts of site. The learned potential PET-MAD relaxed the lowest, and r²SCAN chose among eight for a low energy, a clean gap, a small field in the channel and a usual density. The cell was aged until 47 anneals and pushes with PET-MAD proposed nothing that r²SCAN put 0.01 eV lower. r²SCAN then relaxed its atoms and its period. A real interface has many local structures, and this is only one.", "method": "Plane-wave PAW DFT in our DFT code, with waves that fade out about a cutoff of 510 eV and end at 561, the one k-point (¼, ¼, ¼) and 0.01 eV of Gaussian smearing. The meta-GGA r²SCAN and the screened hybrid HSE06 each relaxed all the atoms, at a fixed lattice. The learned potential PET-MAD, which knows no charge, relaxed 11 starts of the bare defect and 15 with the passivant, and proposed their forms. Rough neutral single points, and then the relaxed states' orbitals, suggested which charges could be stable with the Fermi level between about -1.6 and 2.7 eV on HSE06's scale below. No charge past ±4 was tried, nor past ±2 in a cell that differs from the clean one only by an O atom or an added H. r²SCAN relaxed the likeliest forms, and any that were built by rule, with the charge +1, 0 or −1 when bare and +2, +1, 0 or −2 with the passivant. HSE06 relaxed the lowest of them, and further starts. Each charge's lowest state was then solved again with a free spin and a search for lower electronic states. A charge counts only if it stays at the defect, and its periodic images are removed by this study's own solution of Komsa and Pasquarello's model for layered dielectrics. The single points are only of the charges that HSE06 holds. So small a cell can't show a shallow level. A layer's band edges are calculated apart, in the same functional on a k-mesh, and lined up by the potential at its inner atoms. They are the bulk material's, and lack a thin layer's confinement, though a monolayer's are those of the lone sheet. A crystal's have r²SCAN's shift from spin–orbit coupling, which nothing else has, and a glass's lie in the tails of its bands. No energy has vibrations or temperature.", "known_errors": "Against 10 measured activation energies of H₂'s reaction with dangling bonds and of the H's loss, with zero-point terms, HSE06 was 0.35 eV off on average (16% of their size). That missed our marks, but beat predicting no change between like cases. The others' mean misses were: HISS 0.36 eV (17%), r²SCAN 0.39 eV (18%). At the Si and Ge of a channel, its barriers counted from H₂ in the gas were on average 0.33 eV too low (21%), and its energies to free an H atom 0.48 eV too high (18%). Some of the measured barriers count from H₂ dissolved in the oxide, which could move that first error by 0.1 eV (6%) either way. Those are all in Si, SiGe, SiC or SiO₂, and no other material's, passivant's or step's energy was checked. r²SCAN's anharmonic X–H stretches were on average 2.6% from 12 measured ones, some of them on free surfaces. That failed our check, as it did no better between like cases than predicting no change. Against 10 measured levels of dangling bonds at Si and SiC under SiO₂, HSE06 was 0.58 eV off on average (28% of the gap). That failed our check, as it did no better between like cases than predicting no change. On Si its +1/0 levels were on average 0.31 eV too low (28%), and its 0/−1 levels 0.13 eV too high (12%). On SiC those of a C adatom over a second-layer C, which may not be the measured centre, were 2.01 eV too high (62%). Against 46 measured levels of main-group defects in bulk crystals, placed in the middle of such stacks' channels, HSE06 gave a value for 43, and was 0.13 eV off on average (7% of the gap). That missed our marks, but beat predicting no change between like cases. Against 24 measured levels of transition metals placed likewise, HSE06 was 0.18 eV off on average (13% of the gap). That passed our check. Against 9 measured levels in insulators, which are less surely assigned, HSE06 gave a value for 7, and was 0.54 eV off on average (8% of the insulator's calculated gap), mostly too low. That missed our marks, but beat predicting no change between like cases. Against 36 measured valence offsets at insulators, HSE06 was 0.73 eV off on average (36% of their size), mostly too low. That missed our marks, but beat predicting no change between like cases. HSE06's isotropic hyperfine couplings were a median of 22% from 9 measured ones. That missed our marks, but beat predicting no change between like cases. This stack's HSE06 barrier for holes from Si into amorphous SiO₂, as a mean over its interfaces, is 0.73 eV (16%) under the median of 4 laboratories' measurements. This stack's HSE06 barrier for electrons from the valence edge of Si into amorphous SiO₂, as a mean over its interfaces, is 0.51 eV (12%) under the median of 2 laboratories' measurements. A 4×4 k-mesh moved r²SCAN's formation energies of seven defects by up to 0.03 eV (about 1%) in a stack on Si that is 12 Å wide, and a Si vacancy's by 0.18 eV (about 5%) in one of 11 Å. The search for forms had one round unless the method says two, and it can miss a lower one, above all in a glass. After one round, a harder search put some charge over 0.1 eV lower in r²SCAN in 18 of 70 random defects, by 0.55 eV on average (19% of those formation energies) and up to 1.3. After two, a third round did so in 8 of 50 others, by 0.47 eV on average (23% of those formation energies) and up to 1.0. A state with fewer than two unpaired electrons had our DFT code's light search for lower electronic states, and its standard one lowered none of 180 such states. In 139 defects, VASP's r²SCAN levels on the same structures differed by 0.02 eV on average (0.8% of the first layer's HSE06 gap). In 73 cases drawn at random, a wider search from another seed found a passivated form over 0.1 eV lower in r²SCAN for 21, by up to 3.44 eV (74% of its binding energy). In 69 cases, VASP's r²SCAN binding energy on the same structures differed by 0.03 eV on average (0.5%).", "notes": ["Where a charge has rebonded, that goes into its binding and reaction energies too.", "Bare: In HSE06's charge +1 every held start rebonded, so that the defect left the site at which it was made, or spread into the glass. A level to a charge that stayed includes that rearrangement, which needn't be undone when the carrier returns.", "Bare: In r²SCAN charge 0 lies 1.61 eV lower, by its relaxation alone, once the defect has moved to a site nearby, which isn't counted here.", "Bare: In r²SCAN charge −1 lies 1.92 eV lower, by its relaxation alone, once the defect has moved to a site nearby, which isn't counted here.", "Bare: The defect may have further levels in its own layer's wider gap, since a charge whose orbital lies in the bands of Si can't be kept on it here.", "Bare: At a level outside the gap of Si, one of the two charges would in time give its carrier to those bands. It stays at the defect here, since this thin cell's gap is wider or its own atoms hold it.", "With the passivant: Other charges were tried only in r²SCAN, which gave none that HSE06 took up. This cell can't show a shallow level.", "With the passivant: The defect may have further levels in its own layer's wider gap, since a charge whose orbital lies in the bands of Si can't be kept on it here."], "conventions": "Edges, levels and orbitals count from each functional's own valence edge of Si, where that layer comes nearest to the bare defect. A built-in field makes that edge vary with depth, which moves any energy that changes the charge. A binding energy is what it takes to remove the passivant, and a reaction energy is negative where passivation gives energy off. A solid element has its r²SCAN structure, with rVV10 for As, a dense k-mesh, and no spin unless it's Cr, Mn, Fe, Co or Ni. An energy at an edge or at mid-gap has the Fermi level there in Si, and each defect in its lowest held charge. Atoms keep their numbers in the clean stack, added ones follow those, and z runs across the layers. Each near atom is at its periodic image nearest the defect, so a bond may cross the cell's edge. An IAO charge is an atom's charge in our DFT code's intrinsic atomic orbitals.", "band_edges_eV": {"HSE06": {"Si": {"valence": 0.0, "conduction": 1.13}, "amorphous SiO₂": {"valence": -3.77, "conduction": 3.71}}, "HISS": {"Si": {"valence": 0.0, "conduction": 1.41}, "amorphous SiO₂": {"valence": -4.25, "conduction": 4.29}}, "TASK": {"Si": {"valence": 0.0, "conduction": 1.0}, "amorphous SiO₂": {"valence": -3.49, "conduction": 5.01}}, "r²SCAN": {"Si": {"valence": 0.0, "conduction": 0.76}, "amorphous SiO₂": {"valence": -3.16, "conduction": 3.2}}, "G₀W₀ from HSE06, in the bulk crystal, on HSE06's scale, with no like correction to the defect's levels": {"known_error": "G₀W₀'s edges aren't shown to be better than the hybrids'. It has no vertex terms or vibrations, its gap of Si is 1.41 eV, or 26% over the 1.12 measured at room temperature, and a start from r²SCAN made seven crystals' gaps 6 to 15% narrower.", "Si": {"valence": -0.55, "conduction": 0.86}}}, "reaction_energy_at_mid-gap_eV": {"exchanging atoms with grey As and Si": {"HSE06": 2.4, "HISS": 2.62, "r²SCAN": 2.44}}, "effect on the gap of Si": {"bare, it has the charge +1 across the gap, as a fixed charge or an ionised donor; with the passivant, it is neutral across the gap": ["HSE06", "HISS", "r²SCAN"]}, "lowest_held_charges_as_the_Fermi_level_rises_through_that_gap": {"bare": {"HSE06": ["+1"], "HISS": ["+1"], "TASK": ["+1"], "r²SCAN": ["+1"]}, "passivated": {"HSE06": ["0"], "HISS": ["0"], "r²SCAN": ["0"]}}, "charge_transition_levels_eV": {"bare": {"+1/0, which are never the lowest together in HSE06": {"HSE06": 1.75, "HISS": 1.96, "TASK": 1.69, "r²SCAN": 1.53}, "+1/−1": {"HSE06": 1.53, "HISS": 1.82, "TASK": 1.45, "r²SCAN": 1.29}, "0/−1, which are never the lowest together in HSE06": {"HSE06": 1.31, "HISS": 1.68, "TASK": 1.21, "r²SCAN": 1.05}}, "passivated": "No deep level was found."}, "agreement_of_the_functionals": {"all_give_the_reaction_with_the_elements_one_sign": true, "all_give_one_effect_on_the_gap": true}, "bare_at_mid-gap_in_HSE06": [{"charge": "+1", "net_spin_moment_mu_B": 0, "atoms": [{"atom": "Si133", "bonds_angstrom": {"O234": 1.628, "O215": 1.642, "O256": 1.655, "Si126": 2.421}, "bond_angles_degrees": [105.8, 108.0, 109.0, 109.1, 112.2, 112.7], "iao_charge": 1.48, "iao_charge_in_the_clean_stack": 1.17}, {"atom": "Si120", "bonds_angstrom": {"Si109": 2.289, "Si107": 2.32, "Si5": 2.333}, "bond_angles_degrees": [105.5, 121.0, 124.6], "iao_charge": 0.16, "iao_charge_in_the_clean_stack": 0.48}, {"atom": "O256", "bonds_angstrom": {"Si133": 1.655, "Si115": 1.688}, "bond_angles_degrees": [136.8], "iao_charge": -0.89, "iao_charge_in_the_clean_stack": -0.87}], "new_bonds_angstrom": {"Si133–O256": 1.66}, "broken_bonds_angstrom": {"Si120–O256": 3.2}, "largest_move_of_a_host_atom_angstrom": {"within 5 Å": 1.17, "beyond": 0.24}, "localised_orbitals": [{"eV": 0.29, "spin": "both", "filling": 0.0, "share_on_the_near_atoms": 0.5, "largest_shares": {"Si120": 0.41}}], "included_correction_for_periodic_images_eV": 0.01}], "passivated_in_HSE06": [{"charge": "0", "net_spin_moment_mu_B": 0, "atoms": [{"atom": "As258", "bonds_angstrom": {"O234": 1.788, "O215": 1.801, "Si126": 2.588}, "bond_angles_degrees": [97.4, 105.9, 109.2], "iao_charge": 0.91}], "new_bonds_angstrom": {"Si126–As258": 2.59, "O215–As258": 1.8, "O234–As258": 1.79}, "largest_move_of_a_host_atom_angstrom": {"within 5 Å": 0.07, "beyond": 0.03}, "included_correction_for_periodic_images_eV": 0.0, "near_atoms_angstrom": {"As258": [0.0, 0.0, 0.0], "O234": [-1.0, -1.48, -0.14], "O215": [1.61, -0.79, -0.19], "Si126": [-0.52, 1.4, -2.11], "Si153": [3.01, 0.04, -0.08], "Si9": [-1.87, -2.24, 1.03], "O211": [2.64, 1.56, -0.44], "O244": [-0.18, 3.08, 0.61], "Si146": [-1.25, 3.04, -0.62], "O246": [-0.94, -2.61, 2.31], "O243": [-3.17, -1.33, 1.38], "O256": [0.62, -1.94, -3.22], "O220": [-2.72, 2.78, 0.01], "O225": [3.75, 0.06, 1.35], "O226": [4.09, -0.5, -1.12], "O254": [-4.26, -0.1, -0.73], "Si140": [0.86, 4.03, 1.4]}}], "charges_tried_and_not_held_with_the_passivant": {"r²SCAN": {"+2": "a hole lay in the stack's own filled states, wholly or in part", "+1": "a hole lay in the stack's own filled states, wholly or in part", "−2": "an electron lay in the stack's own empty states, wholly or in part"}}, "run_times": ["r²SCAN relaxation in our DFT code, 9 runs (256 to 257 atoms): 65 to 170 s each on 16 vCPUs (AMD EPYC).", "search of the defect's forms with the learned potential PET-MAD, 2 runs (256 atoms): 249 to 336 s each on 16 vCPUs (AMD EPYC).", "r²SCAN single point with a search for lower states in our DFT code, 4 runs (256 to 257 atoms): 113 to 255 s each on 16 vCPUs (AMD EPYC).", "r²SCAN rough single points on the proposed forms in our DFT code, 4 runs (256 atoms): 18 to 234 s each on 16 vCPUs (AMD EPYC, Intel Xeon).", "r²SCAN relaxation in our DFT code (256 atoms): 20 s on one H200.", "HSE06 relaxation in our DFT code, 4 runs (256 to 257 atoms): 17 to 28 s each on one H200.", "HSE06 single point with a search for lower states in our DFT code, 3 runs (256 to 257 atoms): 31 to 37 s each on one H200.", "HSE06 single point with a search for lower states in our DFT code, 2 runs (256 atoms): 35 to 52 s each on one H100.", "HISS single point with a search for lower states in our DFT code, 2 runs (256 atoms): 53 to 71 s each on one H100.", "HISS single point with a search for lower states in our DFT code, 3 runs (256 to 257 atoms): 46 to 67 s each on one H200.", "TASK single point with a search for lower states in our DFT code, 4 runs (256 to 257 atoms): 122 to 213 s each on 16 vCPUs (AMD EPYC).", "r²SCAN relaxation in our DFT code, 6 runs (256 atoms): 11 to 20 s each on one H100.", "r²SCAN single point with a search for lower states in our DFT code (256 atoms): 12 s on one H100.", "HSE06 relaxation in our DFT code (256 atoms): 17 s on one H100."]}